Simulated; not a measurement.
{"formula": "Ga8As7N", "space_group": "F-43m", "property": "surface energy and work function", "of": {"face": "(1 0 0)", "terminations": ["half a plane of Ga, with 2 Ga at 0.17 Å and As3N at 1.39 Å beneath it as cut", "half a plane of Ga, with 4 As at 1.37 Å beneath it as cut"]}, "method": {"name": "r²SCAN on a slab", "program": "dft", "known_error": "In our r²SCAN tests, work functions were 0.2 eV too low on average and up to 0.7 (37 faces of 16 crystals), and five elements' mean surface energies within 21% of measurement; compounds' are untested."}, "notes": ["The surface stress is rough: in our test on one face of a metal, it went from 0.8 to 1.9 N/m with the mesh and the thickness.", "The cut leaves half of one plane on each side, and a face that ends in a whole plane can have very different values.", "The cut breaks 13.1 Ga–As (2.39 to 2.49 Å) bonds per nm², for the two new faces together.", "The slab's two sides differ, so its energy and stress are their means, and any pair of numbers is in the order of the terminations.", "The slab is bare and stoichiometric. A learned potential (PET-OMat) chose its cut and starting positions, from which r²SCAN relaxed it, with its middle held. A reconstruction may have been missed, and no other thickness was tried."], "caution": "Some of these results are doubtful; see the notes after them.", "structure": {"cell": {"a": 11.057}, "sites": [["Ga", "16e", 0.1259, 0.1259, 0.1259], ["Ga", "16e", 0.6107, 0.6107, 0.6107], ["As", "4a", 0, 0, 0], ["As", "24g", 0.501, 0.25, 0.25], ["N", "4b", 0.5, 0.5, 0.5]], "relaxed_in": "r²SCAN", "starting_structure": "an ordered model of a disordered alloy, made by putting other elements into a structure from the Materials Project or the Crystallography Open Database and relaxing it with the learned potential PET-OMat", "slab": {"atoms": 32, "thickness_A": 11.1, "surface_cell": {"a": 7.82, "b": 7.82, "gamma": 90.0}}}, "values": {"mean_surface_energy_J_per_m2": 0.97, "work_function_eV": null, "mean_tensile_surface_stress_averaged_over_directions_N_per_m": 0.1, "outer_atoms_move_out_from_slab_middle_A": [{"Ga": -0.89}, {"Ga": -0.97}]}, "ground_state": {"method": "r²SCAN", "program": "dft", "energy_above_hull_meV_per_atom": 135, "magnetic_order": "none"}, "notes_on_the_results": {"notes": ["The crystal has next to no gap, but the slab has one of 0.27 eV, and its Fermi level is taken at the middle of that. So its levels are unreliable, and aren't given as values.", "Relaxing forms new As–As bonds of 2.52 Å.", "It moves Ga atoms by up to 1.9 Å, so the values are of a face that has rearranged, and may no longer end as it was cut.", "Another cut of this face gives 0.98 J/m², as the mean of its two sides.", "The remaining notes are on the crystal's structure and ground state.", "The ground state's bands, in r²SCAN, touch or overlap only slightly, and that functional can close a real gap."]}, "run_times": {"this_property": ["The learned potential PET-OMat, first guess at the structure, which DFT may not use (16 atoms): 12 s on 4 vCPUs (AMD EPYC).", "The learned potential PET-OMat, screening and relaxations of candidate slabs, 3 runs (at most 112 atoms): from 79 s (1 face) to 2.6 min (7 faces) on 16 vCPUs (AMD EPYC), summing to 5.7 min.", "r²SCAN relaxation in a fixed cell, 5 runs (cell with vacuum): from 33 s (32 atoms, 25 k-points, 6 steps) to 3.3 min (64 atoms, 15 k-points, 8 steps) on 16 vCPUs (AMD EPYC), summing to 8.6 min.", "r²SCAN single point, 8 runs: from 26 s (32 atoms, 49 k-points, cell with vacuum) to 2.5 min (32 atoms, 308 k-points) on 16 vCPUs (AMD EPYC), summing to 11 min.", "r²SCAN single point (16 atoms, 539 k-points): 2.8 min on 4 vCPUs (AMD EPYC).", "r²SCAN single point with band energies, 3 runs (cell with vacuum): from 77 s (32 atoms, 49 k-points, bands at 16 k-points) to 1.8 min (32 atoms, 49 k-points, bands at 20 k-points) on 16 vCPUs (AMD EPYC), summing to 5.0 min.", "Together these used 8.3 vCPU-hours.", "These runs were for 5 cuts of its faces together."]}}